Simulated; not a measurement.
{"property": "capture of carriers at a defect's level", "host": "wurtzite AlN", "formula": "AlN", "space_group": "P6_3mc", "defect": "Sc on a site of Al next to a vacancy of Al", "symbol": "Sc_Al–v_Al", "level": "(+1/0)", "series": ["Capture at the levels of Sc_Al–v_Al in wurtzite AlN", "Capture at the (+1/0) level of Sc_Al in wurtzite AlN, alone and with a neighbouring defect", "Capture at the (+1/0) level of v_Al in wurtzite AlN, alone and with a neighbouring defect"], "method": "Every value is calculated by DFT, and not measured, in our plane-wave PAW DFT code. Each is under its method's name: the screened hybrid HSE06; DD-r²SCAN, which is r²SCAN with a share of 1/ε∞ = 0.236 of unscreened exact exchange; the middle-range hybrid HISS; or plain r²SCAN, whose gap is too narrow. The cell has 160 sites, on r²SCAN's lattice, with one mean-value k-point and smooth cutoffs centred on 480 eV (HSE06 and HISS) and 510 eV (DD-r²SCAN and r²SCAN). Each charge's start came from a search of many sites, shapes and spins in r²SCAN and HSE06, on an earlier build. HSE06 relaxed those starts. To find two states that a downhill path joins, one charge's structure is then given the other charge and relaxed. Each method relaxed both states at those spins, and followed each along the line through the minima, with closed shells kept unpolarised. Lower electronic states were searched for at both minima's structures, and not at the other points. The points take a looser SCF tolerance than the default, which moved a test's energy by under 0.2 meV. Where the carrier leaves its orbital on the defect, the difference of the two curves is extended as a straight line. Levels have Kumagai and Oba's correction (Phys. Rev. B 89, 195205), and count from that method's own band edges. The ions beyond the cell are added, as a second vibration that a point charge displaces, to the relaxation energies, Huang–Rhys factors, light, barriers and cross-sections. Cross-sections follow Alkauskas, Yan and Van de Walle (Phys. Rev. B 90, 075202), on each method's anharmonic curves. All take HSE06's electron–phonon coupling with the bands within 26 meV of the edge, uncorrected for the cell's charge, and a point charge's Sommerfeld factor at HSE06's harmonic mean mass. That analysis is by our own code. There is no spin–orbit coupling, dispersion term, vibrational entropy or narrowing of the gap by vibrations.", "lab_check": {"result": "This kind missed most of the marks that were set before it was compared with measurements. Only its levels passed. The figures are HSE06's, mostly for Si, Ge and GaN, and no gate oxide or silicon nitride was checked.", "levels": "Passed in HSE06 and DD-r²SCAN, and missed in the other two. 55 of 57 were found, and missed by 0.13 eV on average (10% of the gap), and by up to 0.67. DD-r²SCAN's missed by 0.13, HISS's by 0.18 and r²SCAN's by 0.28. Differences within a host missed by 0.14 eV, which is 90% of their mean size, though those over 0.2 eV had the right sign in 93% of pairs. The only three in oxides (Ga₂O₃ and ZnO) were all about 0.4 eV too shallow (34 to 71% of their depth). HSE06's gaps of GaN and AlN are 8% too narrow, and the other hybrids' 5 to 16% too wide. Oxides' gaps may be further off.", "relaxation_energies": "Missed. 20 were too large by 0.17 eV on average (53% of the measured mean), as an offset and not a factor, and the other hybrids' were larger still. In GaN about 0.07 eV of that comes from how the measured ones are defined. Changes within a host were good to 28%, and those over 0.1 eV had the right sign in 96% of pairs. Ten phonon energies were 37% too low, largely as they leave out the ions beyond the cell.", "light": "Missed. All 16 energies were too low, by 0.45 eV on average (17%; DD-r²SCAN's missed by 12% and HISS's by 11%) and by up to 1.3 in ZnO, though changes over 0.2 eV within a host all had the right sign. Ten widths in GaN were within 11% on average, but their order was unreliable.", "cross_sections": "Missed badly. 30 of 44 got a value. The 16 that release under three times their relaxation energy were off by a median factor of 10, and by up to 10⁵. The other 14 were off by a median factor of about 6,000, and by up to 10¹⁰ or more, nearly all too low, as were all 7 at attractive centres.", "barriers": "Missed. The cross-sections' own had a value for only 11, which missed by 0.02 eV on average, or as much as their size. Of the 16 classical barriers on the curves, 8 were under 0.1 eV, and the rest were 0.12 to 2.3 eV. So a high barrier or a small cross-section here doesn't show that the real capture is slow."}, "known_error": "A random sample, of 69 levels of 25 defects, was repeated in HSE06 in a cell about twice as large, at one k-point. In gaps over 2 eV the levels moved by 0.3% of the gap on average, the relaxation energies by 1.5% of their mean and the barriers by 5% of theirs. In narrower gaps those were 1.3%, 7% and 27%, the last mostly in a few cases. Cross-sections typically moved under twofold, but at worst by over 10⁵ (in Ge). By the later, fuller set of those repeats, about one in nine distances between the minima, and one in seven Huang–Rhys factors, moved by 10% or more. Searching 26 crossings in all coordinates changed their barriers by about 20% of their mean, and lowered 5 by over 0.1 eV. In a small cell, VASP's HSE06 repeated 172 sums of the two relaxation energies to 0.3% of their mean in the wider gaps, and to 0.5% in the narrower. In one more it ended in another electronic state, and was 55% higher. A barrier that rests on an extended curve is rough. Searching 61 defects again, with three times the random moves, found a lower state at 7 of their 183 stable charges (4%).", "definitions": "Q is the mass-weighted distance along the straight line from the higher charge's minimum (x = 0) to the lower's (x = 1). A charge's relaxation energy is its energy at the other's structure above its own minimum. Its phonon energy is from the cell's curvature along Q about that minimum, and its Huang–Rhys factor counts the phonons in its relaxation. A barrier on the curves is the least classical energy at which the two states meet, with the carrier at its band's edge. Tunnelling or a crossing off the line can make a real activation energy far lower, and a repulsive centre's field adds to it. Marcus's is (released − λ)²/4λ, for the mean relaxation energy λ, where the two are within twofold. A capture is inverted if it releases more than the final charge's relaxation energy. Light's energies are vertical ones, between the level and that band's edge. They're given where they lie in the gap and both charges keep the carrier on the defect, and don't show that it glows. A width is at half height, for a Gaussian. It takes one vibration along the line for all those in the cell, and so is narrower than they would give wherever soft and stiff ones both take part. A cross-section is for direct capture by many phonons alone, into one final structure, and is the coefficient over √(3kT/m), with the density-of-states mass. It leaves out capture through excited or hydrogen-like states, other vibrations, Auger capture and light, so a real one can be far larger. The carrier is taken to be in its band, though many oxides trap holes by themselves. A host's atom between the sites, with an empty site beside it, has sometimes just swung aside by about 1 Å, with its bonds whole. A small v is a vacancy.", "notes_with_values_in_HSE06_unless_they_name_another_method": ["Some of these results are doubtful; see the notes after them."], "band_gap_eV": {"HSE06": 5.59, "DD-r²SCAN": 6.65, "HISS": 6.62, "r²SCAN": 4.91}, "level_above_valence_band_eV": {"HSE06": 0.95, "DD-r²SCAN": 1.58, "HISS": 1.6, "r²SCAN": 0.29}, "distance_between_the_minima_u½Å": {"HSE06": 1.26, "DD-r²SCAN": 1.5, "HISS": 1.6, "r²SCAN": 0.95}, "longest_move_of_an_atom_Å": {"HSE06": 0.15, "DD-r²SCAN": 0.17, "HISS": 0.17, "r²SCAN": 0.1}, "part_of_each_relaxation_energy_from_ions_beyond_the_cell_eV": 0.2, "states": [{"charge": 1, "net_spin_μB": 2, "structure_in_HSE06": "One Sc lies on a 4-fold site of Al, with 4 N at 2.02 to 2.08 Å. A 4-fold site of Al is empty, 3.11 Å from the Sc.", "relaxation_energy_eV": {"HSE06": 0.51, "DD-r²SCAN": 0.68, "HISS": 0.79, "r²SCAN": 0.4}, "phonon_energy_meV": {"HSE06": 40, "DD-r²SCAN": 42, "HISS": 44, "r²SCAN": 44}, "Huang_Rhys_factor": {"HSE06": 9.4, "DD-r²SCAN": 13.0, "HISS": 15.0, "r²SCAN": 6.4}}, {"charge": 0, "net_spin_μB": 3, "structure_in_HSE06": "One Sc lies on a 4-fold site of Al, with 4 N at 2.02 to 2.06 Å. A 4-fold site of Al is empty, 3.00 Å from the Sc.", "relaxation_energy_eV": {"HSE06": 0.46, "DD-r²SCAN": 0.53, "HISS": 0.61, "r²SCAN": 0.4}, "phonon_energy_meV": {"HSE06": 38, "DD-r²SCAN": 40, "HISS": 43, "r²SCAN": 44}, "Huang_Rhys_factor": {"HSE06": 8.6, "DD-r²SCAN": 10.0, "HISS": 11.0, "r²SCAN": 6.4}}], "electron_capture": {"reaction": "Sc_Al–v_Al(+1) + e⁻ → Sc_Al–v_Al(0)", "centre": "attractive", "energy_released_eV": {"HSE06": 4.65, "DD-r²SCAN": 5.07, "HISS": 5.02, "r²SCAN": 4.62}, "barrier_rests_on_an_extended_curve_in": "DD-r²SCAN and HISS", "barrier_on_the_curves_eV": {"HSE06": "over 2.5", "DD-r²SCAN": "over 2.5", "HISS": "over 2.5", "r²SCAN": "over 2.5"}, "Marcus's_barrier_eV": {"HSE06": "over 2.5", "DD-r²SCAN": "over 2.5", "HISS": "over 2.5", "r²SCAN": "over 2.5"}, "emitted_light_eV": {"HSE06": 4.19, "DD-r²SCAN": 4.54, "HISS": 4.41, "r²SCAN": 4.21}, "its_width_at_0_K_eV": {"HSE06": 0.42, "r²SCAN": 0.42}, "absorbed_light_that_frees_the_carrier_eV": {"HSE06": 5.15, "DD-r²SCAN": 5.75, "HISS": 5.81}, "doubts_on_the_cross_section": "In HSE06 the capture releases over three times its relaxation energy, where one vibration gives far too little, and other routes usually take over. The coupling along the line is very weak, as it is where symmetry forbids it, so other vibrations, or a band just past the edge, may carry the capture. An attractive centre often captures much faster through its hydrogen-like states.", "direct_multiphonon_cross_section_at_300_K_cm²": {"HSE06": "under 1e-24", "DD-r²SCAN": "under 1e-24", "HISS": "under 1e-24", "r²SCAN": "under 1e-24"}, "in_HSE06": {"coupling_eV_per_u½Å": 0.0013, "coupling_taken_at": "Sc_Al–v_Al(+1)", "Sommerfeld_factor_at_300_K": 11.0}}, "hole_capture": {"reaction": "Sc_Al–v_Al(0) + h⁺ → Sc_Al–v_Al(+1)", "centre": "neutral", "energy_released_eV": {"HSE06": 0.95, "DD-r²SCAN": 1.58, "HISS": 1.6, "r²SCAN": 0.29}, "barrier_on_the_curves_eV": {"HSE06": 0.09, "r²SCAN": 0.01}, "Marcus's_barrier_eV": {"HSE06": 0.11, "DD-r²SCAN": 0.39, "HISS": 0.29, "r²SCAN": 0.01}, "emitted_light_eV": {"HSE06": 0.44, "DD-r²SCAN": 0.9, "HISS": 0.81}, "its_width_at_0_K_eV": {"DD-r²SCAN": 0.49, "HISS": 0.52}, "absorbed_light_that_frees_the_carrier_eV": {"HSE06": 1.41, "DD-r²SCAN": 2.11, "HISS": 2.21, "r²SCAN": 0.69}, "direct_multiphonon_cross_section_at_300_K_cm²": {"HSE06": 5.4e-16, "DD-r²SCAN": 1.7e-17, "HISS": 6.5e-17, "r²SCAN": 1.4e-15}, "its_range_among_the_hybrids_in_decades": 1.5, "in_HSE06": {"coupling_eV_per_u½Å": 0.023, "coupling_taken_at": "Sc_Al–v_Al(+1)", "Sommerfeld_factor_at_300_K": 1.0, "coefficient_at_300_K_cm³_per_s": 5e-09, "cross_section_cm²": {"150 K": 5.7e-16, "450 K": 5.9e-16}, "its_activation_energy_near_300_K_eV": 0.0}}, "agreement_between_methods": {"the_level_lies": {"in the gap's lower half": "HSE06, DD-r²SCAN, HISS and r²SCAN"}, "the_lower_barrier_on_the_curves_is": {"the hole's": "HSE06, DD-r²SCAN, HISS and r²SCAN"}, "the_electron's_capture_is": {"inverted": "HSE06, DD-r²SCAN, HISS and r²SCAN"}, "the_hole's_capture_is": {"inverted": "HSE06, DD-r²SCAN and HISS", "not inverted": "r²SCAN"}, "range_of_λ_among_the_hybrids_as_percent_of_its_mean": 37}, "atoms_in_HSE06": {"bonds_and_near_distances_that_change_most_Å_from_+1_to_0": ["N4–N5 3.323 → 3.166", "N8–Sc1 2.951 → 3.091", "N7–N4 3.560 → 3.428", "N4–N6 3.548 → 3.416", "N4–Sc1 2.080 → 2.021", "Al1–N9 1.897 → 1.931", "N4–Al2 1.862 → 1.834", "N4–Al3 1.863 → 1.835", "Al1–N5 1.892 → 1.865"], "shortest_distances_between_a_vacancy's_neighbours_Å": ["N–N 3.32 → 3.17 (3.07 in the perfect crystal)", "N–N 3.48 → 3.43 (3.07 in the perfect crystal)", "N–N 3.49 → 3.44 (3.07 in the perfect crystal)", "N–N 3.55 → 3.42 (3.11 in the perfect crystal)", "N–N 3.56 → 3.43 (3.11 in the perfect crystal)", "N–N 3.55 → 3.51 (3.11 in the perfect crystal)"], "columns": "atom | place at x = 0, in Å from the defect's middle | move to x = 1, in Å | moments at x = 0 and 1, in μB | Bader charges likewise", "nearest_atoms": ["Sc1 | -0.76 0.44 -1.28 | 0.02 -0.01 0.12 | 0.04 0.02 | 1.95 1.94", "N1 | 0.92 -0.53 -1.84 | 0.00 0.00 -0.02 | 0.03 0.01 | -2.32 -2.35", "N2 | -2.46 -0.52 -1.85 | 0.02 0.01 0.01 | 0.00 0.00 | -2.33 -2.35", "N3 | -0.79 2.40 -1.84 | 0.00 -0.02 0.01 | 0.00 0.00 | -2.33 -2.35", "N4 | -1.01 0.58 0.78 | 0.11 -0.07 0.07 | 0.73 0.38 | -1.62 -1.94", "N5 | 0.75 -0.44 3.41 | 0.00 0.00 -0.03 | -0.69 0.60 | -1.75 -1.89", "N6 | 2.54 0.58 0.60 | -0.02 -0.01 0.01 | 0.73 0.67 | -1.74 -1.82", "N7 | 0.77 -2.50 0.60 | 0.00 0.03 0.01 | 0.73 0.68 | -1.74 -1.81", "N8 | -0.78 0.45 -4.23 | 0.00 0.00 -0.02 | 0.00 0.00 | -2.48 -2.48", "Al1 | -0.85 0.49 3.78 | 0.02 -0.01 -0.05 | -0.02 0.02 | 2.49 2.49", "Al2 | -2.42 -0.49 1.34 | 0.06 0.03 -0.01 | 0.04 0.02 | 2.48 2.48", "Al3 | -0.80 2.35 1.34 | 0.01 -0.06 -0.01 | 0.04 0.02 | 2.48 2.48", "N9 | -0.80 0.46 5.67 | -0.01 0.00 -0.01 | -0.04 0.03 | -2.45 -2.46"]}, "curves_in_HSE06": {"columns": "x | Q in u½Å | the cell's energy in eV above its own minimum, of Sc_Al–v_Al(+1) | of Sc_Al–v_Al(0). Brackets mark a point that the curve leaves out, as one charge's electrons are changing their state there or before it, and a dash one that wasn't obtained.", "points": ["-2.92 | -3.69 | 2.598 | 3.982", "-2.14 | -2.70 | 1.398 | 2.532", "-1.40 | -1.76 | 0.599 | 1.470", "-0.68 | -0.85 | 0.140 | 0.719", "0.00 | 0.00 | 0.000 | 0.261", "0.25 | 0.32 | 0.019 | 0.148", "0.50 | 0.63 | 0.077 | 0.067", "0.75 | 0.95 | 0.172 | 0.017", "1.00 | 1.26 | 0.306 | 0.000", "1.72 | 2.17 | 0.897 | 0.150", "2.43 | 3.07 | 1.753 | 0.615", "3.13 | 3.95 | 2.637 | 1.412", "3.85 | 4.86 | 3.793 | 2.611"]}, "host_crystal": {"primitive_cell_Å": ["3.1071 0.0000 0.0000", "-1.5536 2.6908 0.0000", "0.0000 0.0000 4.9789"], "supercell_matrix": [[-4, 0, 0], [1, -2, 2], [2, 5, 0]], "nearest_image_Å": 12.4, "means_over_directions_in_r²SCAN": {"optical_permittivity": 4.24, "static_permittivity": 8.23, "mean_longitudinal_optical_phonon_meV": 113}, "masses_of_one_band_and_valley_in_HSE06": {"electron": {"density_of_states": 0.3, "harmonic_mean": 0.3}, "hole": {"density_of_states": 1.6, "harmonic_mean": 0.64}}}, "notes_on_the_results": {"notes_with_values_in_HSE06_unless_they_name_another_method": ["In the search for starts Sc_Al–v_Al(+1) had another spin within 0.1 eV, so its spin is undecided.", "Sc_Al–v_Al(+1) has opposed moments, and may be a broken-symmetry stand-in for its true spin state.", "This Sc_Al–v_Al(0) lies 0.03 eV above the lowest that was found at that charge. The level between the two charges' lowest states is at 0.92 eV from the valence band's edge.", "In the search for starts Sc_Al–v_Al(0) had another spin within 0.1 eV, so its spin is undecided.", "In the search for starts this pair at +1 lay above its separated parts at every Fermi level, so there it isn't bound, and would last only while they can't move.", "In DD-r²SCAN and HISS Sc_Al–v_Al(0) changes its electronic state on the way to the conduction band, probably as its remaining hole hops to the carrier's atom. Its curve is extended from before that change."]}, "run_times": ["HSE06 relaxation and search for lower electronic states in our DFT code, 3 runs (159 atoms): 18 to 31 s each on one H100.", "HSE06 in our DFT code: both charges' relaxations, the points of both curves, and the searches for lower electronic states (159 atoms): 186 s on one H100.", "HSE06 relaxation of the perfect supercell, and band edges in the primitive cell, in our DFT code (160 atoms): 16 s on one H200.", "HSE06 electron–phonon couplings with the band edges in our DFT code (159 atoms): 57 s on one H100.", "DD-r²SCAN in our DFT code: both charges' relaxations, the points of both curves, and the searches for lower electronic states (159 atoms): 207 s on one H100.", "DD-r²SCAN relaxation of the perfect supercell, and band edges in the primitive cell, in our DFT code (160 atoms): 17 s on one H200.", "HISS in our DFT code: both charges' relaxations, the points of both curves, and the searches for lower electronic states (159 atoms): 241 s on one H100.", "HISS relaxation of the perfect supercell, and band edges in the primitive cell, in our DFT code (160 atoms): 34 s on one H200.", "r²SCAN in our DFT code: both charges' relaxations, the points of both curves, and the searches for lower electronic states (159 atoms): 692 s on 32 vCPUs (AMD EPYC 9755).", "r²SCAN relaxation of the perfect supercell, and band edges in the primitive cell, in our DFT code (160 atoms): 12 s on one H200."]}